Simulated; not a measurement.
{"formula": "CsTlO2", "space_group": "R-3m", "property": "spin–orbit splittings at the band edges", "method": {"name": "r²SCAN with spin–orbit coupling", "program": "dft", "known_error": "In our tests on 11 semiconductors with no atom heavier than tellurium, r²SCAN's split-off energies were typically 5% under the measured ones (in Carrier and Wei, arXiv:cond-mat/0403409), while its gaps are usually too narrow, and its spin splittings have had only one test against measurement (Sakano et al., arXiv:1205.3005)."}, "notes": ["The bands, and so the gap, were made self-consistent with spin–orbit coupling, with no atom moved.", "The crystal has an inversion, which with time reversal keeps every level twofold, so no band's spins are split.", "Coordinates of k are in the reciprocal axes of the conventional cell.", "The remaining notes are on the crystal's structure and ground state.", "The gap in r²SCAN is typically 20 to 30% too narrow, by our tests."], "values": {"r²SCAN_gap_without_the_coupling_eV": 1.4, "r²SCAN_gap_with_the_coupling_eV": 1.4, "valence_top_at": "zone-boundary point k = (0.5, 0, 0.5)", "conduction_bottom_at": "Γ", "valence_spin_splitting_meV": 0, "valence_spin_splitting_coefficient_α_eV_Å": 0, "conduction_spin_splitting_meV": 0, "conduction_spin_splitting_coefficient_α_eV_Å": 0}, "structure": {"cell": {"a": 3.551, "c": 20.112}, "sites": [["Cs", "3a", 0, 0, 0], ["Tl", "3b", 0, 0, 0.5], ["O", "6c", 0, 0, 0.2237]], "relaxed_in": "r²SCAN", "starting_structure": "a calculated one from the Materials Cloud three-dimensional crystals database, as copied in the data set Massive Atomic Diversity"}, "ground_state": {"method": "r²SCAN", "program": "dft", "energy_above_hull_meV_per_atom": 26, "magnetic_order": "none"}, "notes_on_the_results": {"notes": ["Without the coupling, neither edge is a threefold level that lies clear of the other bands, so no split-off energy is given.", "The remaining notes are on the crystal's structure and ground state.", "The crystal lies 26 meV per atom above another structure of this formula, one from OQMD in space group C2/c."]}, "run_times": {"this_property": ["r²SCAN+SOC single point with band energies (4 atoms, 196 k-points, with a search for the band edges over many further k-points): 12 s on 4 vCPUs (AMD EPYC)."]}}